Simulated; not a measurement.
{"formula": "Hf2Ga2Al", "space_group": "Fdd2", "property": "relaxed structure and formation energy", "method": {"name": "r²SCAN", "program": "dft", "known_error": "On alloys and other crystals with few anions or none in our tests, it missed measured formation enthalpies by 0.05 eV per atom and volumes by 1.5% on average. Its competing phases and elements may have used any of our builds. Put on one zero, their energies agreed within 0.13 meV per atom in nine of ten, but about one magnetic run in fifty ended in another state."}, "notes": ["A learned potential took the relaxation's first steps, and DFT finished it. No distortion of lower symmetry was looked for, except any that an order of spins or orbitals brings, so the crystal may be unstable against one.", "The values with spin–orbit coupling rest on a further run, with no atom moved. All the others leave it out.", "The hull is built from a list of measured and predicted phases of these elements, in the same method. Most of those were relaxed by a learned potential and then loosely by DFT, which in a few left the potential's cell as it was.", "In our tests the cohesive energies of 22 transition metals missed by 0.4 eV per atom on average, and a compound carries its elements' errors in proportion.", "The states at the Fermi level are averaged over about 0.1 eV.", "The formation energy is relative to hcp Hf, α-Ga and fcc Al.", "Our list of phases has no other structure of this formula, so none was compared."], "values": {"formation_energy_eV_per_atom": -0.567, "energy_above_hull_meV_per_atom": 0, "cohesive_energy_eV_per_atom": 4.97, "band_gap_eV": 0.0, "states_at_fermi_level_per_eV_per_atom": 0.48, "unenhanced_sommerfeld_coefficient_mJ_per_K2_per_mol_of_atoms": 1.12, "density_g_per_cm3": 9.95, "volume_Å3_per_atom": 17.47, "magnetic_order": "none", "formation_energy_with_spin_orbit_eV_per_atom": -0.567, "band_gap_with_spin_orbit_eV": 0.0, "states_at_fermi_level_with_spin_orbit_per_eV_per_atom": 0.48, "dimensions_of_bonding": 3, "is_polar": true, "nearest_neighbours_Å": {"Ga–Al": 2.53, "Hf–Ga": 2.8}, "neighbours": {"Hf": "6 Ga at 2.80 to 2.97 Å, 3 Al (1 at 2.85, 1 at 2.98 and 1 at 3.14 Å) and 5 Hf (2 at 3.35, 2 at 3.38 and 1 at 3.59 Å)", "Ga": "2 Al at 2.53 and 2.60 Å, 2 Ga at 2.70 Å and 6 Hf at 2.80 to 2.97 Å", "Al": "4 Ga (2 at 2.53 and 2 at 2.60 Å) and 6 Hf (2 at 2.85, 2 at 2.98 and 2 at 3.14 Å)"}, "lowest_mixture_of_other_formulas": [{"formula": "Hf2Ga3", "space_group": "Fdd2", "share_of_atoms": 0.5, "formation_energy_eV_per_atom": -0.561, "structure_is_from": "the Materials Project"}, {"formula": "HfAl2", "space_group": "P6_3/mmc", "share_of_atoms": 0.3, "formation_energy_eV_per_atom": -0.512, "structure_is_from": "the Materials Project"}, {"formula": "HfGa", "space_group": "I4_1/amd", "share_of_atoms": 0.2, "formation_energy_eV_per_atom": -0.604, "structure_is_by_analogy": true}], "energy_above_that_mixture_meV_per_atom": -12}, "structure": {"cell": {"a": 9.332, "b": 13.925, "c": 5.378}, "sites": [["Hf", "16b", 0.074, 0.1983, 0], ["Ga", "16b", 0.0708, 0.1198, 0.5129], ["Al", "8a", 0, 0, 0.1618]], "relaxed_in": "r²SCAN", "before_relaxation": {"source": "a calculated one, made by putting other elements into a structure from the Materials Project or the Crystallography Open Database and relaxing it with the learned potential PET-OMat", "space_group": "Fdd2", "cell": {"a": 9.407, "b": 13.953, "c": 5.431}, "sites": [["Hf", "16b", 0.0706, 0.1983, 0], ["Ga", "16b", 0.0695, 0.1186, 0.513], ["Al", "8a", 0, 0, 0.1526]]}}, "notes_on_the_results": {"notes": ["The HfGa in the mixture lies 29 meV per atom below a measured form, which is in space group Pbcm (COD 1522450).", "The relaxed crystal is itself among the listed phases, one from OQMD.", "No lower state came from starting with parallel or opposed spins."]}, "run_times": {"relaxation_and_ground_state": ["The learned potential PET-MAD, first guess at the structure, which DFT may not use (10 atoms): 11 s on 4 vCPUs (AMD EPYC).", "r²SCAN single point, 6 runs (10 atoms): from 16 s (240 k-points, light settings) to 48 s (240 k-points, spin-polarised, light settings) on 4 vCPUs (AMD EPYC), summing to 3.3 min.", "r²SCAN single point, 5 runs (spin-polarised, light settings): from 10 s (10 atoms, 240 k-points) to 27 s (20 atoms, 120 k-points) on 16 vCPUs (AMD EPYC), summing to 91 s.", "r²SCAN relaxation (10 atoms, 240 k-points, 6 steps): 14 s on 16 vCPUs (AMD EPYC).", "r²SCAN single point with band energies (10 atoms, 240 k-points, bands at 195 k-points): 18 s on 16 vCPUs (AMD EPYC).", "r²SCAN single point with density of states (10 atoms, 6×6×6 k-mesh, 12×12×12 k-mesh for the density of states): 19 s on 16 vCPUs (AMD EPYC).", "r²SCAN+SOC single point with density of states (10 atoms, 6×6×6 k-mesh, 12×12×12 k-mesh for the density of states): 89 s on 16 vCPUs (AMD EPYC).", "Together these used 75 vCPU-minutes."]}}